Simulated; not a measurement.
{"formula": "Al2(SO4)(OH)3Cl·6H2O", "space_group": "C2/c", "property": "Seebeck coefficient against doping and temperature", "of": {"carriers": "electrons"}, "method": {"name": "Boltzmann equation at a constant relaxation time, on HSE06's bands with spin–orbit coupling, as our own script fitted them to its levels and r²SCAN's", "program": "The DFT code and BoltzTraP2 26.3.1", "known_error": "In our only tests with gaps over 1 eV in r²SCAN, on three oxides and TiCoSb, whose gaps reach 2.2 eV, it fell short of all 14 measured coefficients, typically by a third."}, "notes": ["BoltzTraP2 interpolated the bands from 86 k-points that symmetry leaves distinct, and misses further points near the edges by about 2 meV.", "Each mass is that of one parabolic band with as many electrons and the same conductivity or Seebeck coefficient.", "The values without an axis are for grains of all orientations side by side. In so low a symmetry the axes are the conductivity's principal ones, which are found anew at each doping and temperature.", "While one sign of carrier conducts, the coefficient depends on how the relaxation time changes with energy, and not on its length. The second set of values has scattering in proportion to the density of states, which in doped crystals missed measurements by more, nearly always falling short, and sometimes had the wrong sign.", "The highest power factor is sought among the dopings of 10¹⁷ to 10²¹ per cm³ that give the coefficient the carriers' own sign, and leave the Fermi level within 0.5 eV of the gap.", "Doping only moves the Fermi level in the static crystal's bands, which is crude at 10²¹ per cm³. Phonon drag and polarons are left out, and whether the crystal can be so doped or so heated isn't calculated.", "The remaining notes are on the crystal's structure and ground state.", "The gap in r²SCAN+rVV10 is typically 20 to 30% too narrow, by our tests."], "caution": "Some of these results are doubtful; see the notes after them.", "values": {"net_doping_per_cm3": [1e+18, 1e+19, 1e+20, 1e+21], "seebeck_coefficient_microvolt_per_K": {"300 K": [-403, -212, -68, null], "600 K": [-493, -298, -125, null], "900 K": [-548, -351, -168, null]}, "seebeck_coefficient_with_scattering_by_density_of_states_microvolt_per_K": {"300 K": [-354, -169, -44, null], "600 K": [-445, -251, -89, null], "900 K": [-498, -302, -126, null]}, "seebeck_coefficient_by_axis_microvolt_per_K": {"best conducting": {"300 K": [-402, -211, -68, null], "600 K": [-493, -298, -126, null], "900 K": [-549, -352, -170, null]}, "second": {"300 K": [-403, -212, -68, null], "600 K": [-493, -298, -124, null], "900 K": [-546, -350, -165, null]}, "third": {"300 K": [-402, -212, -68, null], "600 K": [-493, -298, -124, null], "900 K": [-547, -350, -167, null]}}, "conductivity_over_relaxation_time_1e18_per_ohm_m_s": {"300 K": [0.056, 0.56, 5.4, null], "600 K": [0.055, 0.55, 5.3, null], "900 K": [0.054, 0.54, 5.3, null]}, "conductivity_over_relaxation_time_by_axis_1e18_per_ohm_m_s": {"best conducting": {"300 K": [0.057, 0.57, 5.4, null], "600 K": [0.056, 0.56, 5.4, null], "900 K": [0.055, 0.55, 5.4, null]}, "second": {"300 K": [0.056, 0.56, 5.4, null], "600 K": [0.055, 0.55, 5.3, null], "900 K": [0.054, 0.53, 5.2, null]}, "third": {"300 K": [0.055, 0.55, 5.3, null], "600 K": [0.054, 0.54, 5.2, null], "900 K": [0.053, 0.52, 5.1, null]}}, "fermi_level_above_the_conduction_band_bottom_eV": {"300 K": [-0.06, 0.01, 0.15, null], "600 K": [-0.17, -0.04, 0.14, null], "900 K": [-0.3, -0.12, 0.11, null]}, "conductivity_mass_in_electron_masses": {"300 K": [0.5, 0.5, 0.52, null], "600 K": [0.51, 0.52, 0.53, null], "900 K": [0.53, 0.53, 0.54, null]}, "seebeck_mass_in_electron_masses": {"300 K": [0.49, 0.49, 0.5, null], "600 K": [0.5, 0.5, 0.51, null], "900 K": [0.51, 0.51, 0.52, null]}, "highest_power_factor_over_relaxation_time_1e10_W_per_m_K2_s": {"300 K": 2.9, "600 K": 8.2, "900 K": 15}, "doping_at_that_power_factor_per_cm3": {"300 K": 3e+19, "600 K": 1e+20, "900 K": 2e+20}, "seebeck_coefficient_at_that_power_factor_microvolt_per_K": {"300 K": -129, "600 K": -127, "900 K": -127}, "gap_of_these_bands_eV": 7.34}, "structure": {"cell": {"a": 11.848, "b": 15.985, "c": 7.348, "beta": 125.54}, "sites": [["Al", "8f", 0.1809, 0.1712, 0.3979], ["H", "4e", 0, 0.0706, 0.25], ["H", "8f", 0.0716, 0.2987, 0.4485], ["H", "8f", 0.109, 0.1534, 0.0022], ["H", "8f", 0.1149, 0.2505, 0.0426], ["H", "8f", 0.1485, 0.1034, 0.6905], ["H", "8f", 0.1912, 0.3709, 0.1854], ["H", "8f", 0.2045, 0.435, 0.7093], ["H", "8f", 0.2055, 0.4726, 0.5112], ["S", "4e", 0, 0.6021, 0.25], ["Cl", "4e", 0, 0.9315, 0.25], ["O", "4e", 0, 0.1316, 0.25], ["O", "8f", 0.0349, 0.3449, 0.9424], ["O", "8f", 0.1208, 0.4507, 0.8172], ["O", "8f", 0.1426, 0.28, 0.432], ["O", "8f", 0.1573, 0.1971, 0.1182], ["O", "8f", 0.218, 0.1239, 0.6693], ["O", "8f", 0.252, 0.4318, 0.6342]], "relaxed_in": "r²SCAN+rVV10", "starting_structure": "a calculated one from the Materials Project"}, "ground_state": {"method": "r²SCAN+rVV10", "program": "dft", "energy_above_hull_meV_per_atom": 0, "magnetic_order": "none"}, "notes_on_the_results": {"notes": ["The bands are r²SCAN's, corrected by a fit to HSE06's own levels at 48 k-points. Near the edges the fit misses a point that is left out of it by about 12 meV, on average.", "The bands have a gap of 7.34 eV, against a gap of 6.30 eV in r²SCAN with spin–orbit coupling.", "Within 0.3 eV of their bottom, the conduction bands have minima at Γ (one valley). Near the valence band's top the fit misses one of HSE06's own levels by 37 meV.", "A null Seebeck coefficient at one doping is where the Fermi level would lie over 0.5 eV beyond the gap, which wasn't calculated."]}, "run_times": {"this_property": ["r²SCAN single point, 2 runs (64 atoms): 10 s (3×3×3 k-mesh) and 28 s (75 k-points) on 16 vCPUs (AMD EPYC).", "r²SCAN single point with band energies, 2 runs (64 atoms, 3×3×3 k-mesh): 10 s (bands at 5 k-points) and 21 s (bands at 34 k-points) on 16 vCPUs (AMD EPYC).", "r²SCAN+SOC single point with band energies, 5 runs (64 atoms, 3×3×3 k-mesh): from 26 s (bands at 18 k-points) to 95 s (bands at 37 k-points) on 16 vCPUs, summing to 5.2 min.", "Gaussian-process model of a hybrid's correction to the bands, 4 runs: 1 to 2 s each on 4 vCPUs (AMD EPYC), summing to 7 s.", "HSE06+SOC single point with band energies, 7 runs (64 atoms, 12 k-points, bands at 6 k-points, light settings): 2.3 to 3.4 min each on 32 vCPUs (Intel Xeon), summing to 20 min.", "BoltzTraP2, band interpolation and Boltzmann transport (64 atoms, 22 bands, 86 irreducible k-points): 5 s on 4 vCPUs (AMD EPYC).", "BoltzTraP2, band interpolation and search for valleys (64 atoms, 22 bands, 86 irreducible k-points): 3 s on 4 vCPUs (AMD EPYC).", "Together these used 12 vCPU-hours."]}}